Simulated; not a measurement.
{"series": "Guests on S's site in MoS2 (P6_3/mmc)", "what_changes": "the guest", "about": "These values are gathered from the members' own records, and the series may have further members that aren't given here. A pair of members is compared in the methods that have both. The methods disagree on it if two put it in opposite orders, each by more than any stated margin, and it's otherwise too close to tell if one is within that margin. Signs are counted likewise. A percentage is null where the mean size is within the margin. Agreement between methods doesn't show that they're right.", "quantities": [{"quantity": "the donor level, at which it stops being positive, in eV below the conduction-band bottom", "methods_and_checks": ["Each member is one guest atom in a supercell at one k-point, corrected for the cell's size, and usually by a larger cell in r²SCAN, which in narrow gaps has four. With VASP its structures were searched for in PBEsol and relaxed in r²SCAN, with rVV10 where that is named. The hybrids HSE06 and DD-RSH-CAM, in our DFT code, start mainly from those and from each other's, and r²SCAN's levels are set against HSE06's band edges, so the three aren't independent. Spin–orbit coupling is left out. Where an element has several sites, members may be on different ones. A value that isn't settled is left out, and the members' own records have further doubts. On 104 measured levels r²SCAN was 14% of the gap off on average, which passed our mark. It missed on 3d metals on a site and in Ge. On 105 measured levels HSE06 was 13% of the gap off on average, which passed our mark. It missed on 3d metals on a site, on interstitials and in Ge. On 98 measured levels DD-RSH-CAM was 16% of the gap off on average, which passed our mark. It missed on 3d metals on a site, on interstitials, in Ge, on single acceptors, on interstitial hydrogen and on 3d metals. The tests of the method as it's run here weren't blind: the calculation, and our rules for which values count, were refined after results on those cases had been seen, though nothing was fitted to them. In earlier blind tests against measurement, all three passed our mark on hydrogen and missed it on single donors, and r²SCAN passed it on 3d metals and missed it on single acceptors. A level in the gap is never negative, so the tally of signs says nothing here."], "members": [{"member": "H", "r²SCAN+rVV10": 1.14, "HSE06": 1.16, "DD-RSH-CAM": 1.19}, {"member": "B", "note": "None was found in each method."}, {"member": "C", "note": "None is counted, though there may be one, in each method."}, {"member": "N", "note": "None was found in each method."}, {"member": "O", "note": "None was found in each method."}, {"member": "F", "r²SCAN+rVV10": 0.69, "HSE06": 0.77, "DD-RSH-CAM": 0.82}, {"member": "Si", "note": "None was found in each method. It has no larger supercell."}, {"member": "P", "note": "None was found in each method."}, {"member": "Cl", "r²SCAN+rVV10": 0.45, "HSE06": 0.47, "DD-RSH-CAM": 0.51}, {"member": "Ge", "note": "None was found in HSE06 and DD-RSH-CAM. None is counted, though there may be one, in r²SCAN+rVV10."}, {"member": "As", "note": "None was found in each method."}, {"member": "Se", "note": "None was found in each method."}, {"member": "Br", "r²SCAN+rVV10": 0.44, "HSE06": 0.43, "DD-RSH-CAM": 0.48}, {"member": "Sn", "note": "None was found in HSE06 and DD-RSH-CAM.", "r²SCAN+rVV10": 1.36}, {"member": "Sb", "note": "None was found in each method."}, {"member": "Te", "note": "None was found in each method."}, {"member": "I", "r²SCAN+rVV10": 0.42, "HSE06": 0.4, "DD-RSH-CAM": 0.45}, {"member": "Bi", "note": "None was found in each method."}], "agreement": {"margin": 0.05, "all methods": {"on_each_member's_sign": {"agree": 5, "disagree": 0}, "on_each_pair's_order": {"agree": 7, "disagree": 0, "too_close_to_tell": 3}}, "HSE06 against r²SCAN+rVV10": {"on_each_member's_sign": {"agree": 5, "disagree": 0}, "on_each_pair's_order": {"agree": 7, "disagree": 0, "too_close_to_tell": 3}, "mean_difference": 0.018, "mean_absolute_difference_as_percent_of_the_mean_size": 4.8, "mean_absolute_difference_in_changes_between_members_as_percent_of_their_mean_size": 13.6}, "DD-RSH-CAM against r²SCAN+rVV10": {"on_each_member's_sign": {"agree": 5, "disagree": 0}, "on_each_pair's_order": {"agree": 7, "disagree": 0, "too_close_to_tell": 3}, "mean_difference": 0.062, "mean_absolute_difference_as_percent_of_the_mean_size": 9.9, "mean_absolute_difference_in_changes_between_members_as_percent_of_their_mean_size": 13.0}}}, {"quantity": "the acceptor level, at which it turns negative, in eV above the valence-band top", "methods_and_checks": ["Each member is one guest atom in a supercell at one k-point, corrected for the cell's size, and usually by a larger cell in r²SCAN, which in narrow gaps has four. With VASP its structures were searched for in PBEsol and relaxed in r²SCAN, with rVV10 where that is named. The hybrids HSE06 and DD-RSH-CAM, in our DFT code, start mainly from those and from each other's, and r²SCAN's levels are set against HSE06's band edges, so the three aren't independent. Spin–orbit coupling is left out. Where an element has several sites, members may be on different ones. A value that isn't settled is left out, and the members' own records have further doubts. On 104 measured levels r²SCAN was 14% of the gap off on average, which passed our mark. It missed on 3d metals on a site and in Ge. On 105 measured levels HSE06 was 13% of the gap off on average, which passed our mark. It missed on 3d metals on a site, on interstitials and in Ge. On 98 measured levels DD-RSH-CAM was 16% of the gap off on average, which passed our mark. It missed on 3d metals on a site, on interstitials, in Ge, on single acceptors, on interstitial hydrogen and on 3d metals. The tests of the method as it's run here weren't blind: the calculation, and our rules for which values count, were refined after results on those cases had been seen, though nothing was fitted to them. In earlier blind tests against measurement, all three passed our mark on hydrogen and missed it on single donors, and r²SCAN passed it on 3d metals and missed it on single acceptors. A level in the gap is never negative, so the tally of signs says nothing here."], "members": [{"member": "H", "r²SCAN+rVV10": 0.8, "HSE06": 0.59, "DD-RSH-CAM": 0.58}, {"member": "B", "note": "A hydrogen-like model gives it in each method.", "r²SCAN+rVV10": 0.09, "HSE06": 0.09, "DD-RSH-CAM": 0.09}, {"member": "C", "r²SCAN+rVV10": 0.68, "HSE06": 0.59, "DD-RSH-CAM": 0.63}, {"member": "N", "note": "It is probably shallower than is given in r²SCAN+rVV10. A spread carrier makes it less sure in HSE06 and DD-RSH-CAM.", "r²SCAN+rVV10": 0.11, "HSE06": 0.26, "DD-RSH-CAM": 0.31}, {"member": "O", "note": "None was found in each method."}, {"member": "F", "r²SCAN+rVV10": 1.35, "HSE06": 1.27, "DD-RSH-CAM": 1.28}, {"member": "Si", "note": "It has no larger supercell.", "r²SCAN+rVV10": 0.14, "HSE06": 0.23, "DD-RSH-CAM": 0.28}, {"member": "P", "note": "A hydrogen-like model gives it in r²SCAN+rVV10 and HSE06. A spread carrier makes it less sure in DD-RSH-CAM.", "r²SCAN+rVV10": 0.09, "HSE06": 0.09, "DD-RSH-CAM": 0.09}, {"member": "Cl", "r²SCAN+rVV10": 1.41, "HSE06": 1.3, "DD-RSH-CAM": 1.28}, {"member": "Ge", "note": "A spread carrier makes it less sure in HSE06 and DD-RSH-CAM. It isn't settled in r²SCAN+rVV10.", "HSE06": 0.17, "DD-RSH-CAM": 0.22}, {"member": "As", "note": "A hydrogen-like model gives it in each method.", "r²SCAN+rVV10": 0.09, "HSE06": 0.09, "DD-RSH-CAM": 0.09}, {"member": "Se", "note": "None was found in each method."}, {"member": "Br", "r²SCAN+rVV10": 1.37, "HSE06": 1.26, "DD-RSH-CAM": 1.23}, {"member": "Sn", "r²SCAN+rVV10": 0.65, "HSE06": 0.54, "DD-RSH-CAM": 0.56}, {"member": "Sb", "note": "A hydrogen-like model gives it in each method.", "r²SCAN+rVV10": 0.09, "HSE06": 0.09, "DD-RSH-CAM": 0.09}, {"member": "Te", "note": "None was found in each method."}, {"member": "I", "r²SCAN+rVV10": 1.34, "HSE06": 1.25, "DD-RSH-CAM": 1.21}, {"member": "Bi", "note": "A hydrogen-like model gives it in HSE06.", "r²SCAN+rVV10": 0.27, "HSE06": 0.09, "DD-RSH-CAM": 0.11}], "agreement": {"margin": 0.05, "all methods": {"on_each_member's_sign": {"agree": 15, "disagree": 0}, "on_each_pair's_order": {"agree": 75, "disagree": 2, "too_close_to_tell": 28}}, "DD-RSH-CAM against HSE06": {"on_each_member's_sign": {"agree": 15, "disagree": 0}, "on_each_pair's_order": {"agree": 85, "disagree": 0, "too_close_to_tell": 20}, "mean_difference": 0.00933, "mean_absolute_difference_as_percent_of_the_mean_size": 4.3, "mean_absolute_difference_in_changes_between_members_as_percent_of_their_mean_size": 6.2}, "r²SCAN+rVV10 against HSE06": {"on_each_member's_sign": {"agree": 14, "disagree": 0}, "on_each_pair's_order": {"agree": 61, "disagree": 2, "too_close_to_tell": 28}, "mean_difference": 0.0529, "mean_absolute_difference_as_percent_of_the_mean_size": 15.8, "mean_absolute_difference_in_changes_between_members_as_percent_of_their_mean_size": 20.0}}}, {"quantity": "formation energy from the elements at 0 K, with the Fermi level in mid-gap, in eV", "methods_and_checks": ["The guest comes from its element at 0 K, and any atom that it replaces returns to its own, so no compound limits their chemical potentials. The Fermi level is in the middle of HSE06's gap, and each method has its own lowest charge there. The elements have r²SCAN's structures and magnetic orders in each method, but for weak moments and moves worth under 0.05 eV, and any change that r²SCAN found in a larger supercell is added in each. Unless it's noted otherwise, the r²SCAN and rev-vdW-DF2 values are VASP's, shifted by our DFT code's difference from it on single points in r²SCAN. The HSE06 value comes from the same code and supercells as its levels, with no dispersion forces. The rev-vdW-DF2 value comes from single points in VASP on r²SCAN's structures and spins, at each charge within 0.5 eV of the lowest in r²SCAN. HSE06's and rev-vdW-DF2's formation energies haven't been checked against measurements."], "members": [{"member": "H", "note": "The charge in mid-gap is 0 in r²SCAN+rVV10, −1 in HSE06, 0 in rev-vdW-DF2.", "r²SCAN+rVV10": 2.72, "HSE06": 2.51, "rev-vdW-DF2": 2.78}, {"member": "B", "r²SCAN+rVV10": 3.48, "HSE06": 3.25, "rev-vdW-DF2": 3.4}, {"member": "C", "r²SCAN+rVV10": 3.83, "HSE06": 3.83, "rev-vdW-DF2": 3.78}, {"member": "N", "r²SCAN+rVV10": 1.51, "HSE06": 1.76, "rev-vdW-DF2": 1.47}, {"member": "O", "r²SCAN+rVV10": -1.23, "HSE06": -0.93, "rev-vdW-DF2": -1.22}, {"member": "F", "note": "The charge in mid-gap is +1 in r²SCAN+rVV10, 0 in HSE06, +1 in rev-vdW-DF2.", "r²SCAN+rVV10": -0.62, "HSE06": -0.37, "rev-vdW-DF2": -0.36}, {"member": "Si", "note": "It has no larger supercell.", "r²SCAN+rVV10": 3.07, "HSE06": 2.9, "rev-vdW-DF2": 2.88}, {"member": "P", "r²SCAN+rVV10": 1.24, "HSE06": 1.11, "rev-vdW-DF2": 1.13}, {"member": "Cl", "r²SCAN+rVV10": 0.73, "HSE06": 1.06, "rev-vdW-DF2": 0.82}, {"member": "Ge", "r²SCAN+rVV10": 2.96, "HSE06": 2.83, "rev-vdW-DF2": 2.72}, {"member": "As", "r²SCAN+rVV10": 1.35, "HSE06": 1.23, "rev-vdW-DF2": 1.25}, {"member": "Se", "r²SCAN+rVV10": 0.37, "HSE06": 0.31, "rev-vdW-DF2": 0.39}, {"member": "Br", "r²SCAN+rVV10": 1.48, "HSE06": 1.54, "rev-vdW-DF2": 1.54}, {"member": "Sn", "r²SCAN+rVV10": 3.08, "HSE06": 3.06, "rev-vdW-DF2": 2.83}, {"member": "Sb", "r²SCAN+rVV10": 2.02, "HSE06": 1.87, "rev-vdW-DF2": 1.88}, {"member": "Te", "r²SCAN+rVV10": 1.25, "HSE06": 1.14, "rev-vdW-DF2": 1.19}, {"member": "I", "r²SCAN+rVV10": 2.25, "HSE06": 2.26, "rev-vdW-DF2": 2.19}, {"member": "Bi", "r²SCAN+rVV10": 2.26, "HSE06": 2.17, "rev-vdW-DF2": 2.15}], "agreement": {"margin": 0.1, "all methods": {"on_each_member's_sign": {"agree": 18, "disagree": 0}, "on_each_pair's_order": {"agree": 142, "disagree": 0, "too_close_to_tell": 11}}, "HSE06 against r²SCAN+rVV10": {"on_each_member's_sign": {"agree": 18, "disagree": 0}, "on_each_pair's_order": {"agree": 145, "disagree": 0, "too_close_to_tell": 8}, "mean_difference": -0.0122, "mean_absolute_difference_as_percent_of_the_mean_size": 7.4, "mean_absolute_difference_in_changes_between_members_as_percent_of_their_mean_size": 12.7}, "rev-vdW-DF2 against r²SCAN+rVV10": {"on_each_member's_sign": {"agree": 18, "disagree": 0}, "on_each_pair's_order": {"agree": 145, "disagree": 0, "too_close_to_tell": 8}, "mean_difference": -0.0517, "mean_absolute_difference_as_percent_of_the_mean_size": 5.4, "mean_absolute_difference_in_changes_between_members_as_percent_of_their_mean_size": 8.9}}}, {"quantity": "its charge with the Fermi level in mid-gap", "methods_and_checks": ["Each member is one guest atom in a supercell at one k-point, corrected for the cell's size, and usually by a larger cell in r²SCAN, which in narrow gaps has four. With VASP its structures were searched for in PBEsol and relaxed in r²SCAN, with rVV10 where that is named. The hybrids HSE06 and DD-RSH-CAM, in our DFT code, start mainly from those and from each other's, and r²SCAN's levels are set against HSE06's band edges, so the three aren't independent. Spin–orbit coupling is left out. Where an element has several sites, members may be on different ones. A value that isn't settled is left out, and the members' own records have further doubts. On 104 measured levels r²SCAN was 14% of the gap off on average, which passed our mark. It missed on 3d metals on a site and in Ge. On 105 measured levels HSE06 was 13% of the gap off on average, which passed our mark. It missed on 3d metals on a site, on interstitials and in Ge. On 98 measured levels DD-RSH-CAM was 16% of the gap off on average, which passed our mark. It missed on 3d metals on a site, on interstitials, in Ge, on single acceptors, on interstitial hydrogen and on 3d metals. The tests of the method as it's run here weren't blind: the calculation, and our rules for which values count, were refined after results on those cases had been seen, though nothing was fitted to them. In earlier blind tests against measurement, all three passed our mark on hydrogen and missed it on single donors, and r²SCAN passed it on 3d metals and missed it on single acceptors. In the tallies, a charge of 0 or two equal charges count as too close to tell."], "members": [{"member": "H", "r²SCAN+rVV10": 0.0, "HSE06": -1.0, "DD-RSH-CAM": -1.0}, {"member": "B", "r²SCAN+rVV10": -1.0, "HSE06": -1.0, "DD-RSH-CAM": -1.0}, {"member": "C", "r²SCAN+rVV10": -1.0, "HSE06": -1.0, "DD-RSH-CAM": -1.0}, {"member": "N", "r²SCAN+rVV10": -1.0, "HSE06": -1.0, "DD-RSH-CAM": -1.0}, {"member": "O", "r²SCAN+rVV10": 0.0, "HSE06": 0.0, "DD-RSH-CAM": 0.0}, {"member": "F", "r²SCAN+rVV10": 1.0, "HSE06": 0.0, "DD-RSH-CAM": 0.0}, {"member": "Si", "note": "It has no larger supercell.", "r²SCAN+rVV10": -1.0, "HSE06": -1.0, "DD-RSH-CAM": -1.0}, {"member": "P", "r²SCAN+rVV10": -1.0, "HSE06": -1.0, "DD-RSH-CAM": -1.0}, {"member": "Cl", "r²SCAN+rVV10": 1.0, "HSE06": 1.0, "DD-RSH-CAM": 1.0}, {"member": "Ge", "r²SCAN+rVV10": -1.0, "HSE06": -1.0, "DD-RSH-CAM": -1.0}, {"member": "As", "r²SCAN+rVV10": -1.0, "HSE06": -1.0, "DD-RSH-CAM": -1.0}, {"member": "Se", "r²SCAN+rVV10": 0.0, "HSE06": 0.0, "DD-RSH-CAM": 0.0}, {"member": "Br", "r²SCAN+rVV10": 1.0, "HSE06": 1.0, "DD-RSH-CAM": 1.0}, {"member": "Sn", "r²SCAN+rVV10": -1.0, "HSE06": -1.0, "DD-RSH-CAM": -1.0}, {"member": "Sb", "r²SCAN+rVV10": -1.0, "HSE06": -1.0, "DD-RSH-CAM": -1.0}, {"member": "Te", "r²SCAN+rVV10": 0.0, "HSE06": 0.0, "DD-RSH-CAM": 0.0}, {"member": "I", "r²SCAN+rVV10": 1.0, "HSE06": 1.0, "DD-RSH-CAM": 1.0}, {"member": "Bi", "r²SCAN+rVV10": -1.0, "HSE06": -1.0, "DD-RSH-CAM": -1.0}], "agreement": {"all methods": {"on_each_member's_sign": {"agree": 13, "disagree": 0, "too_close_to_tell": 5}, "on_each_pair's_order": {"agree": 83, "disagree": 0, "too_close_to_tell": 70}}, "HSE06 against r²SCAN+rVV10": {"on_each_member's_sign": {"agree": 13, "disagree": 0, "too_close_to_tell": 5}, "on_each_pair's_order": {"agree": 83, "disagree": 0, "too_close_to_tell": 70}, "mean_difference": -0.111, "mean_absolute_difference_as_percent_of_the_mean_size": 14.3, "mean_absolute_difference_in_changes_between_members_as_percent_of_their_mean_size": 23.5}, "DD-RSH-CAM against r²SCAN+rVV10": {"on_each_member's_sign": {"agree": 13, "disagree": 0, "too_close_to_tell": 5}, "on_each_pair's_order": {"agree": 83, "disagree": 0, "too_close_to_tell": 70}, "mean_difference": -0.111, "mean_absolute_difference_as_percent_of_the_mean_size": 14.3, "mean_absolute_difference_in_changes_between_members_as_percent_of_their_mean_size": 23.5}}}, {"quantity": "the distance from the guest to its nearest atom at that charge, in Å", "methods_and_checks": ["It is VASP's, in the first supercell, after a search in PBEsol, and wasn't checked against measurement. Each functional relaxes from the last one's structure, and stops once it's predicted to gain under 8 meV more (16 in r²SCAN, after its first step), so distances may be a few hundredths of an Å off its own minimum, or still the last one's."], "members": [{"member": "H", "r²SCAN+rVV10": 2.03}, {"member": "B", "r²SCAN+rVV10": 2.11}, {"member": "C", "r²SCAN+rVV10": 2.03}, {"member": "N", "r²SCAN+rVV10": 2.02}, {"member": "O", "r²SCAN+rVV10": 2.07}, {"member": "F", "r²SCAN+rVV10": 2.21}, {"member": "Si", "note": "It has no larger supercell.", "r²SCAN+rVV10": 2.46}, {"member": "P", "r²SCAN+rVV10": 2.44}, {"member": "Cl", "r²SCAN+rVV10": 2.45}, {"member": "Ge", "r²SCAN+rVV10": 2.54}, {"member": "As", "r²SCAN+rVV10": 2.55}, {"member": "Se", "r²SCAN+rVV10": 2.52}, {"member": "Br", "r²SCAN+rVV10": 2.57}, {"member": "Sn", "r²SCAN+rVV10": 2.84}, {"member": "Sb", "r²SCAN+rVV10": 2.73}, {"member": "Te", "r²SCAN+rVV10": 2.69}, {"member": "I", "r²SCAN+rVV10": 2.71}, {"member": "Bi", "r²SCAN+rVV10": 2.81}]}]}